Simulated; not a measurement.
{"formula": "YScPdGa", "space_group": "Amm2", "property": "orbital make-up of the electronic states", "method": {"name": "r²SCAN, with Löwdin's projections of the states", "program": "our DFT code", "known_error": "In our tests on 61 crystals, our DFT code and VASP agreed within 0.05 eV on a centre and 1 point on a share nine times in ten, but another choice of orbitals often changes a share by 10 to 60% of itself, and typically moves a centre by 0.1 eV, or by 0.3 for an early metal's d and 0.7 for a metal's p."}, "notes": ["Our DFT code projects the states on free atoms' orbitals, made orthogonal by Löwdin's method, and our own script averages over energy, so counts and shares are approximate.", "A shell's centre is the mean energy of the middle 80% of its filled states, over all its element's atoms, and its marks are the means around their 10% and 90% points. Its count includes its share of the bonds, so a formally empty shell has one too.", "Energies are from the Fermi level, and states are counted down to −12 eV, or −17 for Y 4d, Sc 3d, Ga 4s and Ga 4p. A shell may have gaps between its marks, so its centre is a mean and needn't be a level. Weight in a distant band can pull a mark far out, and the centre too.", "Densities of states are of both spins, and are converged to about 5%, except beside narrow peaks and in dips. Those at the Fermi level are averaged over about 0.1 eV, so beside a steep edge they take in its tail.", "The rest of the states lies in shells that aren't named, such as most elements' outer s, or in no orbital, as between the atoms. Most metals' empty p shells aren't projected on, so their neighbours' counts and shares take in part of that weight.", "The d shells of Y and Sc are wide enough to take in part of the neighbours' states, so their weight in the filled states and at the Fermi level can be too high."], "structure": {"cell": {"a": 4.36, "b": 3.545, "c": 10.948}, "sites": [["Y", "2a", 0, 0, 0], ["Sc", "2b", 0.5, 0, 0.2828], ["Pd", "2b", 0.5, 0, 0.578], ["Ga", "2a", 0, 0, 0.729]], "relaxed_in": "r²SCAN", "starting_structure": "a calculated one from the Alexandria database"}, "values": {"filled_shells": {"Y 4d": {"electrons_per_atom": 2.0, "centre_eV": -1.98, "lower_mark_eV": -4.9, "upper_mark_eV": -0.3}, "Sc 3d": {"electrons_per_atom": 1.7, "centre_eV": -1.59, "lower_mark_eV": -4.6, "upper_mark_eV": -0.2}, "Pd 4d": {"electrons_per_atom": 9.2, "centre_eV": -3.47, "lower_mark_eV": -4.0, "upper_mark_eV": -2.5}, "Ga 4s": {"electrons_per_atom": 1.2, "centre_eV": -6.37, "lower_mark_eV": -7.7, "upper_mark_eV": -2.4}, "Ga 4p": {"electrons_per_atom": 2.6, "centre_eV": -1.99, "lower_mark_eV": -4.3, "upper_mark_eV": -0.3}}, "states_at_the_fermi_level_per_eV_per_atom": 0.58, "mean_states_per_eV_per_atom_in_ranges_from_the_fermi_level": {"−1.5 to 0 eV": 0.66, "−0.3 to 0 eV": 0.8, "0 to 0.3 eV": 0.56, "0 to 1.5 eV": 0.81}, "shares_at_the_fermi_level_percent": {"Sc 3d": 32, "Y 4d": 26, "Ga 4p": 23, "Pd 4d": 5, "Ga 4s": 1, "the rest": 11}, "states_at_the_fermi_level_per_eV_per_atom_of_its_element": {"Y 4d": 0.62, "Sc 3d": 0.76, "Pd 4d": 0.12, "Ga 4s": 0.02, "Ga 4p": 0.55}}, "ground_state": {"method": "r²SCAN", "program": "our DFT code", "energy_above_hull_meV_per_atom": 64, "magnetic_order": "none"}, "notes_on_the_results": {"notes": ["Within 1.5 eV of the Fermi level the density of states, per eV and atom and averaged over about 0.1 eV, is highest (1.02) at +1.25 eV. Within 1.5 eV of the Fermi level it is lowest (0.49) at −1.30 eV."]}, "run_times": {"this_property": ["Our DFT code, r²SCAN single point with density of states (4 atoms, 968 k-points, 5,415-point k-mesh for the density of states): 26 s on 16 vCPUs (AMD EPYC)."]}}